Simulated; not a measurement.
{"material": "A free film of antipolar orthorhombic (Pbca) ZrO2 with (211) faces, 5 layers of cations thick, at +3% biaxial strain, bare", "series": ["A free film of antipolar orthorhombic (Pbca) ZrO2 with (211) faces, 5 layers of cations thick, bare. What changes is the strain.", "A free film of ZrO2 with faces that come from the fluorite cube's {111}, 5 layers of cations thick, at +3% biaxial strain, bare. What changes is the phase and its face.", "A free film of a compound in the phase antipolar orthorhombic (Pbca) with (211) faces, 5 layers of cations thick, at +3% biaxial strain, bare. What changes is the compound."], "method": "Plane-wave PAW DFT in VASP 6.6.1, with static nuclei and a 600 eV cutoff, on a neutral periodic film of Zr40O80 with 14 Å of vacuum and a dipole correction. It was cut from the crystal's r²SCAN+rVV10 structure (indexed on a cell of 10.068, 5.263 and 5.085 Å at 90.0°, 90.0° and 90.0°), with a face of 7.538 × 12.820 Å at 88.8°. Energies are on a 1×1 k-mesh that is shifted off Γ. Levels are on a 2×2 one with Γ, which can miss a band's edge, and so are HSE06's energies, as differences from r²SCAN+rVV10's. One-shot HSE06 is HSE06's energy and levels on r²SCAN+rVV10's orbitals, without self-consistency. There is no vibrational energy, substrate or electrode. The learned potential PET-MAD, with an electrostatic term of ours, relaxed 432 arrangements of a face on 1 cut between the layers of cations, with the inside held, and then 34 whole films. It also relaxed 11 starts made from the forms that like films take at another thickness or strain, in a smaller cell or in a like compound. With steps from PET-MAD, r²SCAN+rVV10 relaxed 5 structures, and this is the lowest that keeps the phase. The others ended +0.26, +0.49, +0.54 and -1.18 eV from it. No larger cell was searched, and no other phase unless this film or a like one fell into it. Every atom was free, with no symmetry. The other functionals' values are single points on that structure and on its crystal's. By our own marks, a film keeps its phase if at most a twentieth of its middle layers' bonds break, as few are new, and as vectors they lie within 0.35 Å of the crystal's on average. A bond that moves by over 1.2 Å counts as broken.", "known_errors": ["r²SCAN+rVV10's bare surface energies, as means over Wulff shapes, against 17 measured on oxides, nearly all by calorimetry on powders: 28% off on average (our mark is 25%), and 7 are too large in size; the changes between them are 79% off (mark 50%), and 37 of 49 go the right way. This missed our marks. The measurements disagree too: monoclinic ZrO2 has 3.45 J/m² by its heat of solution (Radha et al., 2009), and 1.93 by that of adsorbing water (Drazin and Castro, 2015).", "r²SCAN+rVV10's shifts of the outer atoms, against 18 from diffraction on TiO2, Al2O3, MgO and ZnO: 64% off on average (our mark is 40%), and 12 are too large in size; 16 of 18 have the right sign. This missed our marks.", "The crystals' ionisation energies in HSE06, one-shot or self-consistent, against 9 from photoemission on oxides and GaN: 7% off on average (our mark is 10%), and 3 are too large in size; the changes between them are 71% off (mark 50%), and 24 of 27 go the right way. This missed our marks.", "A search with twice the effort, from another seed, found a lower form, by over 0.02 J/m², in 0 of 40 bare films that keep their phase. The largest gain was 0.00 J/m², or 0% of their mean surface energy.", "The records give the forms so found, but a film with no such start may have missed as much.", "In PBEsol, Quantum ESPRESSO's energies for each area differ from VASP's by 1.1% on average, in 82 of our bare films.", "On average over the 319 of our bare ZrO2 films that had both, one-shot HSE06 differs from self-consistent HSE06 by 0.2% in the energy for each area, +0.05 eV (+0.6%) in the ionisation energy and +0.12 eV (+2.4%) in the gap."], "doubts": ["Some of these results are doubtful; see the notes after them."], "thickness_at_the_crystal's_density_nm": 1.44, "r²SCAN+rVV10_phase": "Of the 106 bonds that its middle has as cut, it has broken 4, and it has made 2 new. As vectors they lie 0.29 Å from the crystal's. The coordination there is 6.8. So it keeps its phase. It is only metastable, as another film that was found lies 1.18 eV a cell (29 meV per cation) lower in r²SCAN+rVV10, at the same lattice. Of the 106 bonds that that one's middle has as cut, it has broken 16, and it has made 4 new. As vectors they lie 0.43 Å from the crystal's. The coordination there is 6.8. So it has left its phase, as it was cut. Of the compound's crystals that we calculated, each turned and strained to fit, the nearest to its middle is monoclinic (P2₁/c), with the atoms a root-mean-square 0.51 Å off, and the next is polar orthorhombic (Pca2₁), at 0.54 Å. That is no close fit.", "energies": {"about": "The film's energy over that of its crystal under the same strain, for the area of its two faces, so it's their mean.", "surface_energy_J_per_m2": {"r²SCAN+rVV10": 1.532, "r²SCAN": 1.309, "PBEsol": 1.197, "LDA": 1.383, "one-shot HSE06": 1.173, "spread_as_percent_of_the_main_value": 23}, "the_compound's_usual_phase": "monoclinic (P2₁/c)", "the_film's_energy_over_that_phase's_crystal_meV_per_cation": {"r²SCAN+rVV10": 551.3, "r²SCAN": 492.1, "PBEsol": 476.7, "LDA": 551.3, "one-shot HSE06": 481.0}, "its_own_crystal's_part_of_that_meV_per_cation": {"r²SCAN+rVV10": 89.2, "r²SCAN": 97.4, "PBEsol": 115.9, "LDA": 134.3, "one-shot HSE06": 127.4}}, "r²SCAN+rVV10_stress": {"about": "The film's stress beyond its crystal's, as the mean of its two faces. It's positive where a face would shrink, and x is along the cell's first axis.", "surface_stress_N_per_m": {"xx": -0.58, "yy": -3.09, "xy": 2.36}, "the_crystal's_own_GPa": {"xx": 9.95, "yy": 10.37, "xy": 0.91}}, "levels_eV": {"the_top's_vacuum_over_the_bottom's": {"r²SCAN+rVV10": 0.0, "r²SCAN": 0.0, "PBEsol": 0.0, "LDA": 0.0}, "about_the_edges": "Against the vacuum beside each face. The film's own edges are its last filled and first empty levels, wherever in the film they lie. The crystal's edges are those of the bulk, placed by the mean potential at the middle layers' cations, so they leave out surface states and confinement.", "the_film's_own_edges": {"r²SCAN+rVV10": {"top": {"ionisation_energy": 6.94, "electron_affinity": 2.67}, "bottom": {"ionisation_energy": 6.95, "electron_affinity": 2.67}, "gap": 4.28}, "one-shot HSE06": {"top": {"ionisation_energy": 7.68, "electron_affinity": 2.2}, "bottom": {"ionisation_energy": 7.68, "electron_affinity": 2.2}, "gap": 5.48}}, "the_crystal's_edges": {"r²SCAN+rVV10": {"top": {"ionisation_energy": 6.81, "electron_affinity": 2.68}, "bottom": {"ionisation_energy": 6.81, "electron_affinity": 2.68}, "gap": 4.12}, "one-shot HSE06": {"top": {"ionisation_energy": 7.55, "electron_affinity": 2.22}, "bottom": {"ionisation_energy": 7.55, "electron_affinity": 2.22}, "gap": 5.33}}}, "r²SCAN+rVV10_structure": {"about": "Coordinations are Hoppe's effective ones, with their weighted bond lengths. An anion's charge is Bader's, with its hydrogens'. A face's anions are those down to 1.2 Å under its outer layer of cations.", "space_group_within_0.05_A": "P-1", "its_cut_leaves_two_like_faces": true, "the_crystal": {"coordination": 6.8, "bond_A": 2.169, "bader_charge_e": 2.68, "anions": ["8 O on 3 cations at 2.14 Å, -1.33 e", "8 O on 4 cations at 2.21 Å, -1.35 e"]}, "layers_of_cations_from_the_top": {"coordination": [5.2, 6.7, 6.8, 6.7, 5.2], "bond_A": [2.099, 2.156, 2.167, 2.156, 2.098], "bader_charge_e": [2.63, 2.67, 2.68, 2.67, 2.63]}, "spacings_between_them_A": [2.878, 2.833, 2.833, 2.878], "their_changes_from_the_crystal's_percent": [-0.2, -1.8, -1.8, -0.2], "each_face's_anions_and_any_foreign_ones_inside": {"top": ["5 O on 2 cations at 2.02 Å, -1.28 e", "4 O on 3 cations at 2.17 Å, -1.34 e", "5 O on 4 cations at 2.23 Å, -1.36 e"], "bottom": ["5 O on 2 cations at 2.02 Å, -1.28 e", "4 O on 3 cations at 2.17 Å, -1.34 e", "5 O on 4 cations at 2.23 Å, -1.36 e"]}, "cell_A": [[7.538, 0.0, 0.0], [0.258, 12.818, 0.0], [0.0, 0.0, 27.8]], "fractional_positions": {"O": "0.9610 0.6018 0.7475; 0.9059 0.0043 0.7415; 0.7532 0.2493 0.7351; 0.6991 0.7830 0.7349; 0.6155 0.4849 0.7344; 0.3697 0.9953 0.7321; 0.1796 0.7999 0.7279; 0.2827 0.2807 0.7271; 0.4498 0.6768 0.6959; 0.1368 0.4759 0.6847; 0.0171 0.1696 0.6841; 0.6640 0.9469 0.6765; 0.5135 0.1764 0.6739; 0.9460 0.7045 0.6711; 0.7912 0.3666 0.6605; 0.0005 0.9207 0.6478; 0.4591 0.4079 0.6449; 0.3725 0.8324 0.6399; 0.6985 0.5856 0.6386; 0.2530 0.0782 0.6333; 0.1338 0.3106 0.6300; 0.2202 0.6229 0.6264; 0.7749 0.1103 0.6245; 0.7198 0.7794 0.6101; 0.9603 0.4968 0.5875; 0.4896 0.9917 0.5812; 0.6031 0.2943 0.5748; 0.0783 0.7999 0.5723; 0.4642 0.5292 0.5716; 0.9857 0.0197 0.5682; 0.2736 0.1781 0.5563; 0.4454 0.7491 0.5485; 0.9516 0.2536 0.5469; 0.7950 0.6427 0.5375; 0.2149 0.4057 0.5349; 0.7266 0.9054 0.5306; 0.6451 0.1246 0.5289; 0.1399 0.6222 0.5275; 0.2330 0.9363 0.5214; 0.7210 0.4345 0.5204; 0.4537 0.3150 0.4796; 0.9420 0.8131 0.4785; 0.0349 0.1272 0.4724; 0.5295 0.6249 0.4711; 0.4486 0.8441 0.4693; 0.9598 0.3438 0.4650; 0.3798 0.1067 0.4625; 0.2231 0.4958 0.4531; 0.7296 0.0004 0.4515; 0.9010 0.5714 0.4437; 0.1894 0.7298 0.4317; 0.7107 0.2203 0.4283; 0.0966 0.9496 0.4276; 0.5715 0.4552 0.4252; 0.6853 0.7578 0.4187; 0.2144 0.2527 0.4125; 0.4551 0.9701 0.3899; 0.3997 0.6391 0.3754; 0.9547 0.1265 0.3736; 0.0407 0.4389 0.3700; 0.9219 0.6713 0.3667; 0.4763 0.1639 0.3614; 0.8024 0.9170 0.3601; 0.7155 0.3417 0.3551; 0.1745 0.8288 0.3522; 0.3832 0.3829 0.3394; 0.2289 0.0449 0.3289; 0.6610 0.5731 0.3261; 0.5107 0.8026 0.3234; 0.1573 0.5798 0.3158; 0.0375 0.2736 0.3153; 0.7250 0.0726 0.3042; 0.8915 0.4688 0.2728; 0.9953 0.9496 0.2720; 0.8049 0.7542 0.2679; 0.5593 0.2645 0.2656; 0.4758 0.9665 0.2650; 0.4219 0.5003 0.2648; 0.2686 0.7452 0.2584; 0.2137 0.1478 0.2525", "Zr": "0.7285 0.6216 0.7131; 0.9294 0.8635 0.7121; 0.4566 0.8505 0.7079; 0.5545 0.3481 0.7077; 0.1630 0.6395 0.7031; 0.2812 0.1253 0.7031; 0.7701 0.1073 0.7006; 0.0262 0.3377 0.6957; 0.4873 0.6824 0.6132; 0.2337 0.4581 0.6080; 0.7639 0.9356 0.6043; 0.0317 0.1684 0.6024; 0.6900 0.4397 0.5989; 0.2209 0.9301 0.5967; 0.9498 0.6694 0.5960; 0.5045 0.1559 0.5958; 0.9839 0.4980 0.5058; 0.2186 0.7648 0.5056; 0.7301 0.2672 0.5038; 0.4987 0.9952 0.5025; 0.6765 0.7543 0.4974; 0.4446 0.4823 0.4962; 0.9565 0.9845 0.4944; 0.1907 0.2515 0.4942; 0.6700 0.5936 0.4042; 0.2250 0.0801 0.4040; 0.9543 0.8193 0.4032; 0.4847 0.3099 0.4011; 0.1432 0.5811 0.3976; 0.4112 0.8140 0.3956; 0.9411 0.2913 0.3920; 0.6878 0.0671 0.3868; 0.1481 0.4117 0.3043; 0.4042 0.6421 0.2993; 0.8931 0.6242 0.2969; 0.0120 0.1099 0.2968; 0.6205 0.4014 0.2923; 0.7183 0.8991 0.2920; 0.2456 0.8859 0.2878; 0.4462 0.1279 0.2869"}}, "notes_on_the_results": {"doubts": ["It may be partway to the monoclinic (P2₁/c) phase, whose crystal, turned and evenly strained, fits its middle better than its own does: the atoms are a root-mean-square 0.26 Å off, against 0.38.", "No barrier towards the lower film was calculated, so this one may only rest on a shoulder on the way there."]}, "run_times": ["a crystal's r²SCAN+rVV10 relaxation in VASP, with steps from PET-MAD, 11 runs (12 to 24 atoms): 274 to 1,543 s each on 16 vCPUs (AMD EPYC, Intel Xeon).", "a search of the faces with the learned potential PET-MAD, 2 runs (120 atoms): 460 to 1,029 s each on 16 vCPUs (AMD EPYC, Intel Xeon).", "a film's r²SCAN+rVV10 relaxation in VASP, with steps from PET-MAD, 5 runs (120 atoms): 949 to 1,613 s each on 32 vCPUs (AMD EPYC, Intel Xeon).", "relaxations with the learned potential PET-MAD (120 atoms): 193 s on 8 vCPUs (Intel Xeon).", "a film's single points in VASP, in r²SCAN+rVV10, r²SCAN, PBEsol and the LDA, with Bader's charges by critic2 (120 atoms): 4,073 s on 32 vCPUs (Intel Xeon).", "a film's one-shot HSE06 single point in VASP, after one in r²SCAN+rVV10 (120 atoms): 4,397 s on 32 vCPUs (AMD EPYC).", "a crystal's single points in VASP, in r²SCAN+rVV10, r²SCAN, PBEsol and the LDA, with Bader's charges by critic2, 2 runs (24 atoms): 391 to 415 s each on 8 vCPUs (AMD EPYC, Intel Xeon).", "a crystal's one-shot HSE06 single point in VASP, after one in r²SCAN+rVV10, 3 runs (24 atoms): 330 to 955 s each on 16 vCPUs (AMD EPYC).", "a crystal's single points in VASP, in r²SCAN+rVV10, r²SCAN, PBEsol and the LDA, with Bader's charges by critic2, 2 runs (12 to 24 atoms): 179 to 523 s each on 16 vCPUs (AMD EPYC).", "a crystal's one-shot HSE06 single point in VASP, after one in r²SCAN+rVV10 (12 atoms): 197 s on 8 vCPUs (AMD EPYC).", "a crystal's r²SCAN+rVV10 relaxation in VASP, with steps from PET-MAD, 2 runs (12 atoms): 330 to 446 s each on 8 vCPUs (Intel Xeon)."]}